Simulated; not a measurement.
{"formula": "BiVO4", "space_group": "Pbcn", "property": "doping limits", "method": {"name": "r²SCAN supercells of the charged native defects, at one k-point, corrected for their size, and set against HSE06's band edges", "program": "VASP 6.6.1, with our DFT code for the band edges and the permittivity, and pydefect 0.10.1 for the correction", "known_error": "Where two crystals' limits differed by 0.75 eV or more, the one with the lower value had reached the higher measured carrier density in 26 of 26 p-type pairs, mostly against three oxides, and 36 of 47 n-type ones, and in wide gaps the limits can be too hopeful by 0.7 eV or more."}, "notes": ["A limit is the Fermi level at which the first of these native defects costs nothing, and says nothing of whether a dopant dissolves or is shallow.", "The remaining notes are on the crystal's structure and ground state.", "A real form can lie above another if it is made at high pressure or temperature. DFT can also misrank two forms, as r²SCAN puts rutile above anatase, and hcp Co above bcc.", "With spin–orbit coupling a gap in r²SCAN is usually too narrow, so it needn't be nearer the real one than the gap without."], "caution": "Some of these results are doubtful; see the notes after them.", "structure": {"cell": {"a": 5.023, "b": 11.979, "c": 5.307}, "sites": [["Bi", "4c", 0, 0.1148, 0.25], ["V", "4c", 0, 0.3935, 0.25], ["O", "8d", 0.1467, 0.3076, 0.0436], ["O", "8d", 0.2442, 0.0343, 0.9154]], "relaxed_in": "r²SCAN", "starting_structure": "a measured one from the Crystallography Open Database"}, "values": {"host_band_gap_eV": 3.73, "p_type_limit_above_valence_band_eV": 1.55, "n_type_limit_below_conduction_band_eV": 0.41, "growth_for_these_limits": "the best for each doping", "are_only_lower_bounds": true}, "ground_state": {"method": "r²SCAN", "program": "our DFT code", "energy_above_hull_meV_per_atom": 8, "magnetic_order": "none"}, "notes_on_the_results": {"notes": ["The limits are from vacancies of Bi, V and O; the vacancy of a whole VO₄ ion; interstitial Bi, V and O; the antisites O on V, O on Bi, V on O, V on Bi, Bi on O and Bi on V. Net charges are in brackets, with any spin. With its electrons paired, each is taken at its usual charges, or, if it has none, at growing charges of both signs, up to one that is too great for it, and beyond 4 only as far as its ions' full charges lead. Unpaired electrons are tried where one of those states has a level for them. A listed state needn't be the defect's stable one anywhere in the gap, and at a high charge may include carriers that the host traps beside it. No molecular ion was calculated as an interstitial. The supercell has 96 atoms, and its images lie 10.6 Å apart. There, at one mean-value k-point, away from Γ, VASP relaxed 118 defect structures with PBEsol, and then, with r²SCAN, each defect's best at each charge that it held. A relaxation stops, often at its first step in the second functional, once it is predicted to gain under 4 meV more in the first or 8 meV in the second, and that gain is counted. One that runs out of steps may have up to 50 meV left. The size correction (after Kumagai and Oba) uses a static permittivity taken as 34 to 189 by axis. In our DFT code's perturbation theory with r²SCAN a polar vibration is too near zero in frequency to fix the permittivity, and that vibration is taken as real and very soft.", "Aligned by the mean electrostatic potential, HSE06's valence-band top lies 0.52 eV below r²SCAN's, and its conduction-band bottom 0.46 eV above r²SCAN's, whose gap is 2.76 eV with the supercell's settings. These values leave out spin–orbit coupling, which narrows the ground state's gap by 0.16 eV. HSE06 can make a gap this wide too narrow, and both limits too hopeful. In our tests the limits were up to 0.7 eV too hopeful in main-group oxides and nitrides, and the gaps fell shortest in salts, while those of titanates and a tantalate were about right. The chemical potentials are bounded by the crystal's competing phases, calculated in our DFT code with r²SCAN at 0 K, and by O₂ at 1000 K and 1 bar, with free energies from CODATA and the NIST-JANAF tables. Any lower form of its own formula is ignored.", "p-type limit: 1.55 eV, counted from the valence-band top into the gap. With the Fermi level there, the O vacancy (2+) and the VO₄ vacancy (3+) cost nothing. This is in the growth that favours p-type doping most, with chemical potentials, counted from the elements at 0 K, of −1.98 eV for Bi, −6.28 eV for V and −1.10 eV for O, in equilibrium with O₂ gas at 1000 K and 1 bar.", "In that growth, with the Fermi level at the valence-band top, the formation energies, in the order in which the donors would pin it, are −3.11 eV for the O vacancy (2+), −4.66 eV for the VO₄ vacancy (3+), −10.28 eV for V on O (7+), −7.01 eV for interstitial V (5+), −8.41 eV for V on O (6+, spin 1/2), −5.45 eV for interstitial V (4+, spin 1/2), −6.26 eV for Bi on O (5+), −5.88 eV for V on O (5+, spin 1), −5.13 eV for interstitial Bi (5+), −3.07 eV for interstitial Bi (3+), −3.85 eV for interstitial Bi (4+, spin 1/2), −3.59 eV for Bi on O (4+, spin 1/2), −3.41 eV for V on O (4+, spin 3/2), −0.68 eV for V on Bi (2+), −0.72 eV for Bi on O (3+, spin 1), −0.18 eV for V on O (3+, spin 2), 0.51 eV for interstitial Bi (2+, spin 1/2), 0.98 eV for V on Bi (+, spin 1/2), 2.12 eV for Bi on O (2+, spin 1/2), 2.66 eV for V on O (2+, spin 3/2), 7.14 eV for O on V (3+), 7.42 eV for O on V (2+, spin 1/2), 5.16 eV for Bi on O (+), 5.54 eV for V on O (+, spin 2), 8.78 eV for O on Bi (+) and 8.82 eV for O on V (+). Around the O vacancy (2+), its nearest V (at first 1.67 Å away) moves about 0.75 Å outwards.", "n-type limit: 0.41 eV, counted from the conduction-band bottom into the gap. With the Fermi level there, the Bi vacancy (3−) costs nothing. This is in the growth that favours n-type doping most, with chemical potentials, counted from the elements at 0 K, of 0.00 eV for Bi, −3.23 eV for V and −2.35 eV for O, in equilibrium with elemental Bi and solid V₄O₇ from the Materials Project.", "In that growth, with the Fermi level at the conduction-band bottom, the formation energies, in the order in which the acceptors would pin it, are −1.22 eV for the Bi vacancy (3−), −1.71 eV for the V vacancy (5−), −0.12 eV for interstitial O (2−), 0.83 eV for the V vacancy (4−, spin 1/2), 1.17 eV for O on V (5−), 0.96 eV for Bi on V (2−), 3.15 eV for O on V (4−, spin 1/2), 2.48 eV for O on Bi (3−), 4.49 eV for O on Bi (5−), 5.37 eV for O on V (3−), 4.87 eV for O on Bi (2−, spin 1/2), 2.44 eV for interstitial O (−, spin 1/2), 2.47 eV for Bi on V (−, spin 1/2), 7.01 eV for O on V (2−, spin 1/2), 3.67 eV for V on O (−, spin 1), 3.83 eV for Bi on O (−), 7.39 eV for O on Bi (−) and 9.54 eV for O on V (−). Where a defect costs more at a greater charge, by these energies it never takes that charge with the Fermi level in the gap. Around the Bi vacancy (3−), its 8 nearest O (at first 2.34 to 2.66 Å away) move about 0.15 Å outwards.", "O on Bi (3+) and O on Bi (2+) are left out, since each doesn't hold that charge here, and takes electrons from the valence band or from distant atoms. O on V (7−), O on V (6−), O on Bi (4−), V on O (3−), V on O (2−), Bi on O (3−) and Bi on O (2−) are left out, since each doesn't hold that charge here, and gives electrons to the conduction band or to distant atoms. Whether a defect holds a charge was tested only in PBEsol or r²SCAN, so a state that is left out might be held with the Fermi level between r²SCAN's band edge and HSE06's. The n-type limit lies beyond r²SCAN's own band edge, so such a state could pin the Fermi level sooner. A hole or an electron in a wide orbital that is made of a band's own states is taken to move with that band's edge from r²SCAN to HSE06. The formation energies above include that change, which is 0.46 eV for interstitial Bi (2+, spin 1/2), 1.03 eV for O on V (+), 1.03 eV for O on V (3+), 0.52 eV for O on V (2+, spin 1/2) and 1.03 eV for O on Bi (+).", "A self-trapped electron in the perfect crystal, which isn't counted here, costs nothing with the Fermi level 0.60 eV below the conduction-band bottom, so by this method it pins the Fermi level there first.", "The remaining notes are on the crystal's structure and ground state.", "The crystal lies 8 meV per atom above another structure of this formula, one from the Materials Project in space group I4_1/a.", "Without spin–orbit coupling, a wide gap in r²SCAN of an oxide of Bi is typically within about 10% of the measured edge of absorption."]}, "run_times": {"this_property": ["Our DFT code, r²SCAN single point (24 atoms, 32 k-points): 13 s on 4 vCPUs (Intel Xeon 6975P-C).", "Our DFT code, HSE06 single point with band energies (24 atoms, 36 k-points, bands at 6 k-points): 3.5 min on 16 vCPUs (AMD EPYC).", "Our DFT code, r²SCAN single point with band energies (24 atoms, 64 k-points, bands at 4 k-points): 14 s on 4 vCPUs (AMD EPYC 9R45).", "Our DFT code, r²SCAN DFPT Γ-point phonons, permittivity and Born charges with their ground state (24 atoms, 48 k-points, further k-points of its own for the field's response): 6.5 min on 16 vCPUs (Intel Xeon).", "Our DFT code, r²SCAN DFPT Γ-point phonons with their ground state (24 atoms, 192 k-points): 4.4 min on 16 vCPUs (Intel Xeon).", "pydefect, finite-size charge corrections, 176 runs: 2 to 7 s each on 4 vCPUs, summing to 7.9 min.", "Its runs, timed or not, include those on the perfect crystal, and any on an element, but not those behind its hull of competing phases."]}}